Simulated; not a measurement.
{"formula": "In2BP3O12", "space_group": "P6_3/m", "property": "relaxed structure and ground state", "method": {"name": "SCAN", "program": "VASP 6.6.1", "in_general": "The crystal is relaxed with density functional theory in VASP, a plane-wave PAW code, using SCAN, a meta-GGA functional, with spin. DFT starts from a learned potential's guess (PET-MAD or PET-OMat) where that lies near the starting structure, and from the starting structure too where the guess goes far. A few collinear magnetic orders are tried wherever a moment survives, and the relaxation keeps the starting symmetry unless such an order lowers it. All this is at 0 K, for perfectly ordered crystals, without zero-point energy, spin–orbit coupling, a Hubbard U or long-range dispersion forces. VASP gives the energies, forces and stresses, and our own optimiser moves the atoms and the cell, with the stress corrected for the finite cutoff."}, "values": {"volume_Å3_per_atom": 12.53, "density_g_per_cm3": 3.87, "formation_energy_eV_per_atom": -2.337, "band_gap_eV": 4.81, "least_direct_gap_eV": 4.81, "magnetic_order": "none"}, "structure": {"cell": {"a": 8.183, "c": 7.776}, "sites": [["In", "4f", "1/3", "2/3", 0.0444], ["B", "2a", 0, 0, 0.25], ["P", "6h", 0.3496, 0.0415, 0.25], ["O", "6h", 0.0625, 0.1882, 0.25], ["O", "6h", 0.1241, 0.5132, 0.25], ["O", "12i", 0.1539, 0.7357, 0.5862]], "relaxed_in": "SCAN", "starting_structure": "a measured one from the Crystallography Open Database", "before_relaxation": {"space_group": "P6_3/m", "cell": {"a": 8.17, "c": 7.737}, "sites": [["In", "4f", "1/3", "2/3", 0.0442], ["B", "2a", 0, 0, 0.25], ["P", "6h", 0.3506, 0.0417, 0.25], ["O", "6h", 0.0611, 0.188, 0.25], ["O", "6h", 0.1251, 0.5137, 0.25], ["O", "12i", 0.1539, 0.7338, 0.5866]]}}, "measured": ["Measured at an unlisted temperature: a = 8.170 Å and c = 7.737 Å (Zhang et al., Journal of Solid State Chemistry, 2010; COD 1563587). The relaxed volume is 0.8% larger. In the measured cell, the relaxed fractional coordinates put every atom within 0.02 Å of its measured place."], "notes_on_the_results": {"notes": ["Relaxed In₂BP₃O₁₂: space group P6_3/m, 36 atoms in the primitive cell, 12.53 Å³ per atom, 3.87 g/cm³", "Neighbours: In has 6 O (3 at 2.08 and 3 at 2.22 Å) [InO₆ octahedron, angles 74 to 98°]. B has 3 O at 1.36 Å. P has 4 O (2 at 1.51, 1 at 1.54 and 1 at 1.59 Å). O1 has 1 B at 1.36 Å and 1 P at 1.59 Å (B–O–P 133°). O2 has 1 P at 1.54 Å and 2 In at 2.22 Å. O3 has 1 P at 1.51 Å and 1 In at 2.08 Å (P–O–In 141°). The shortest In–In distance is 3.20 Å.", "Formation energy: −2.337 eV per atom, from tetragonal In (space group I4/mmm), α-rhombohedral B (space group R-3m), black P (space group Cmce; measured enthalpies usually start from red P or else from white P, which lies higher) and O₂ molecules.", "Magnetism: no moments survive from a start with parallel spins.", "Band gap (SCAN): 4.81 eV, direct, at Γ."]}, "run_times": {"this_calculation": ["The learned potential PET-MAD, first guess at the structure, which DFT may not use (36 atoms): 11 s on 4 vCPUs (AMD EPYC).", "VASP, SCAN single point (36 atoms, 3×3×3 k-mesh, spin-polarised, light settings): 17 min on 4 vCPUs (Intel Xeon).", "VASP, SCAN single point (36 atoms, 4×4×4 k-mesh): 5.6 min on 16 vCPUs (Intel Xeon).", "The learned potential PET-OMat, finite-difference Hessian to precondition DFT's relaxation (36 atoms): 14 s on 4 vCPUs (AMD EPYC).", "VASP, SCAN relaxation (36 atoms, 3×3×3 k-mesh, 4 steps): 9.7 min on 16 vCPUs (AMD EPYC).", "VASP, SCAN single point with band energies (36 atoms, 3×3×3 k-mesh, bands at 51 k-points): 16 min on 16 vCPUs (Intel Xeon).", "Together these used 9.5 vCPU-hours."]}}